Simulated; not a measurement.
{"formula": "BaGaN", "space_group": "Pmma", "property": "Bader charges", "method": {"name": "r²SCAN+rVV10, with Bader's analysis of the density", "program": "our DFT code", "known_error": "In our tests on over 100 crystals, our DFT code's and VASP's mean charges of an element differed by 0.01 e in the median, and by about 0.3 e at most, in perchlorates, where our DFT code's match a calculation with all the electrons."}, "notes": ["A Bader charge is not an oxidation state: in a salt it's usually smaller, and in an alloy it also counts how the atoms share the space.", "Our own script averages the atoms' charges, and gives any maximum of the density on a bond between two like atoms of a non-metal or metalloid to those atoms.", "Electrons between the atoms, as in an electride, count as an atom's unless the density has a maximum there."], "caution": "The crystal's structure or ground state is in some doubt; see the notes after the results.", "structure": {"cell": {"a": 5.991, "b": 3.754, "c": 6.038}, "sites": [["Ba", "2e", 0.25, 0, 0.2472], ["Ga", "2f", 0.25, 0.5, 0.8024], ["N", "2b", 0, 0.5, 0]], "relaxed_in": "r²SCAN+rVV10", "starting_structure": "a calculated one from the Alexandria database"}, "values": {"mean_charges_e": {"Ba": 1.33, "Ga": 0.34, "N": -1.68}, "mean_basin_volumes_Å3": {"Ba": 27.1, "Ga": 25.4, "N": 15.3}}, "ground_state": {"method": "r²SCAN+rVV10", "program": "our DFT code", "energy_above_hull_meV_per_atom": 38, "magnetic_order": "none"}, "notes_on_the_results": {"notes": ["The remaining notes are on the crystal's structure and ground state.", "The ground state's bands, in r²SCAN+rVV10, touch or overlap only slightly, and that functional can close a real gap."]}, "run_times": {"this_property": ["Our DFT code, r²SCAN+rVV10 single point with Bader charges (6 atoms, 648 k-points): 19 s on 4 vCPUs (AMD EPYC)."]}}